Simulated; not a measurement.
{"formula": "ScRu6Ga5", "space_group": "Cmmm", "property": "relaxed structure and formation energy", "method": {"name": "r²SCAN", "program": "dft", "known_error": "On alloys and other crystals with few anions or none in our tests, it missed measured formation enthalpies by 0.05 eV per atom and volumes by 1.5% on average. Its competing phases and elements may have used any of our builds. Put on one zero, their energies agreed within 0.13 meV per atom in nine of ten, but about one magnetic run in fifty ended in another state."}, "notes": ["A learned potential took the relaxation's first steps, and DFT finished it. No distortion of lower symmetry was looked for, except any that an order of spins or orbitals brings, so the crystal may be unstable against one.", "The hull is built from a list of measured and predicted phases of these elements, in the same method. Most of those were relaxed by a learned potential and then loosely by DFT, which in a few left the potential's cell as it was.", "In our tests the cohesive energies of 22 transition metals missed by 0.4 eV per atom on average, and a compound carries its elements' errors in proportion.", "The states at the Fermi level are averaged over about 0.1 eV.", "A label such as Ru1 counts that element's sites, in the structure's order.", "The formation energy is relative to hcp Sc (ferromagnetic in r²SCAN, unlike the real metal; the moments lower that metal by about 40 meV per Sc atom), hcp Ru and α-Ga."], "caution": "Some of these results are doubtful; see the notes after them.", "values": {"formation_energy_eV_per_atom": -0.416, "energy_above_hull_meV_per_atom": 8, "cohesive_energy_eV_per_atom": 5.08, "band_gap_eV": 0.0, "states_at_fermi_level_per_eV_per_atom": 0.79, "unenhanced_sommerfeld_coefficient_mJ_per_K2_per_mol_of_atoms": 1.87, "density_g_per_cm3": 9.93, "volume_Å3_per_atom": 13.94, "magnetic_order": "ferromagnetic", "kind_of_order_is_decided_in_this_method": false, "net_moment_μB_per_formula_unit": 1.51, "dimensions_of_bonding": 3, "is_polar": false, "nearest_neighbours_Å": {"Ru–Ga": 2.55, "Sc–Ru": 2.69}, "neighbours": {"Sc": "8 Ru (4 at 2.69 and 4 at 2.71 Å) and 6 Ga (4 at 2.97 and 2 at 3.03 Å)", "Ru1": "6 Ga (2 at 2.55, 2 at 2.57 and 2 at 2.61 Å), 2 Sc at 2.69 Å and 5 Ru (1 at 2.83 and 4 at 3.10 Å)", "Ru2": "7 Ga at 2.55 to 2.69 Å, 1 Sc at 2.71 Å and 6 Ru at 2.90 to 3.10 Å", "Ga1": "8 Ru (4 at 2.57 and 4 at 2.69 Å), 4 Ga at 3.02 Å and 2 Sc at 3.03 Å", "Ga2": "8 Ru (2 at 2.61, 2 at 2.63 and 4 at 2.64 Å), 2 Sc at 2.97 Å and 2 Ga at 3.03 Å", "Ga3": "8 Ru (4 at 2.55 and 4 at 2.62 Å) and 6 Ga (2 at 3.02, 2 at 3.03 and 2 at 3.05 Å)"}, "lowest_mixture_of_other_formulas": [{"formula": "ScRu3Ga2", "space_group": "P-3m1", "share_of_atoms": 0.5, "formation_energy_eV_per_atom": -0.488, "structure_is_by_analogy": true}, {"formula": "RuGa2", "space_group": "Fddd", "share_of_atoms": 0.375, "formation_energy_eV_per_atom": -0.439, "structure_is_from": "the Materials Project"}, {"formula": "Ru", "share_of_atoms": 0.125}], "energy_above_that_mixture_meV_per_atom": -8}, "structure": {"cell": {"a": 4.296, "b": 12.847, "c": 6.06}, "sites": [["Sc", "2a", 0, 0, 0], ["Ru", "4l", 0, 0.5, 0.2662], ["Ru", "8n", 0, 0.1739, 0.2528], ["Ga", "2d", 0, 0, 0.5], ["Ga", "4i", 0, 0.3402, 0], ["Ga", "4j", 0, 0.3345, 0.5]], "relaxed_in": "r²SCAN", "before_relaxation": {"source": "a calculated one from the Alexandria database", "space_group": "Cmmm", "cell": {"a": 4.336, "b": 12.984, "c": 6.115}, "sites": [["Sc", "2a", 0, 0, 0], ["Ru", "4l", 0, 0.5, 0.2667], ["Ru", "8n", 0, 0.1739, 0.253], ["Ga", "2d", 0, 0, 0.5], ["Ga", "4i", 0, 0.3407, 0], ["Ga", "4j", 0, 0.3346, 0.5]]}}, "notes_on_the_results": {"notes": ["The crystal lies 8 meV per atom above another structure of this formula, one built by analogy with a form of VRu₆Ga₅, in space group Immm. That structure has a formation energy of −0.425 eV per atom and 13.9 Å³ per atom, and is listed with 12 atoms in its primitive cell. On its own mesh of k-points, that structure's gap is zero in r²SCAN.", "The relaxed crystal is itself among the listed phases, one from Alexandria.", "The magnetic order is undecided, since the lowest states are too close to rank with confidence. DFT often gives a metal weak moments that the real one lacks, so this one's may not be real."]}, "run_times": {"relaxation_and_ground_state": ["The learned potential PET-MAD, first guess at the structure, which DFT may not use (12 atoms): 13 s on 4 vCPUs (Intel Xeon).", "r²SCAN single point, 6 runs (12 atoms): from 12 s (192 k-points, light settings) to 92 s (192 k-points, spin-polarised, light settings) on 4 vCPUs (AMD EPYC), summing to 4.0 min.", "r²SCAN single point, 24 runs (spin-polarised): from 12 s (12 atoms, 192 k-points, light settings) to 62 s (24 atoms, 96 k-points, light settings) on 16 vCPUs (AMD EPYC), summing to 14 min.", "r²SCAN relaxation, 2 runs (12 atoms, 216 k-points, spin-polarised, 4 steps): 18 to 24 s each on 16 vCPUs (AMD EPYC).", "r²SCAN single point with band energies (12 atoms, 540 k-points, bands at 238 k-points, spin-polarised): 34 s on 16 vCPUs (AMD EPYC).", "Together these used 4.4 vCPU-hours."]}}